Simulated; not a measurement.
{"formula": "C10H15CaNO9P2", "space_group": "P-1", "property": "surface energy and band edges", "of": {"face": "(0 1 0)", "termination": "2 H (out of 3 H), with O at 0.36 Å, H at 1.04 Å, H (out of 3 H) at 1.68 Å, H2O2 at 1.93 Å, H at 2.09 Å, C2H at 2.27 Å and C4HO4 at 2.54 Å beneath it as cut"}, "method": {"name": "r²SCAN+rVV10 on a slab, with HSE06 for the band edges that are marked so", "program": "dft", "known_error": "In our tests on ten faces, ionisation energies were on average 0.4 eV off in HSE06 and 0.8 in r²SCAN, and up to 1.1 and 1.7 too low (MgO), and seven faces' affinities 0.3 and 0.4 eV off on average, and up to 0.9 and 1.2; the surface energy is untested."}, "notes": ["The band edges are the crystal's own, and leave out the face's states in the gap.", "Layers, chains or molecules can stay where the learned potential left them, with forces under the limit, so the outer atoms' moves are unsure.", "The cut isn't flat, but goes round some atoms.", "The cut breaks only hydrogen bonds, 6.2 H···O (1.51 to 1.86 Å) per nm², for the two new faces together.", "The slab is bare and stoichiometric. A learned potential (PET-OMat) chose its cut and starting positions, from which r²SCAN+rVV10 relaxed it, with its middle held. A reconstruction may have been missed.", "The remaining notes are on the crystal's structure and ground state.", "The gap in r²SCAN+rVV10 is typically 20 to 30% too narrow, by our tests."], "structure": {"cell": {"a": 6.956, "b": 7.912, "c": 13.991, "alpha": 99.38, "beta": 94.17, "gamma": 101.75}, "sites": [["Ca", "2i", 0.0899, 0.248, 0.3842], ["C", "2i", 0.0251, 0.7415, 0.953], ["C", "2i", 0.0265, 0.2061, 0.9539], ["C", "2i", 0.098, 0.7926, 0.1277], ["C", "2i", 0.1132, 0.2718, 0.135], ["C", "2i", 0.2054, 0.6934, 0.9423], ["C", "2i", 0.273, 0.7343, 0.1173], ["C", "2i", 0.3279, 0.6888, 0.0242], ["C", "2i", 0.3962, 0.7092, 0.2041], ["C", "2i", 0.4223, 0.1634, 0.6312], ["C", "2i", 0.43, 0.9726, 0.7586], ["P", "2i", 0.1742, 0.2043, 0.6426], ["P", "2i", 0.427, 0.7691, 0.6722], ["O", "2i", 0.038, 0.0468, 0.6657], ["O", "2i", 0.0586, 0.2764, 0.217], ["O", "2i", 0.1211, 0.2638, 0.5495], ["O", "2i", 0.1839, 0.5604, 0.4194], ["O", "2i", 0.1918, 0.3567, 0.7326], ["O", "2i", 0.2326, 0.7165, 0.6078], ["O", "2i", 0.2976, 0.2838, 0.1177], ["O", "2i", 0.3931, 0.1807, 0.3802], ["O", "2i", 0.4492, 0.6343, 0.7378], ["N", "2i", 0.4646, 0.8731, 0.2809], ["H", "2i", 0.0552, 0.8327, 0.1993], ["H", "2i", 0.0655, 0.6083, 0.4131], ["H", "2i", 0.1654, 0.1662, 0.946], ["H", "2i", 0.2456, 0.6552, 0.8698], ["H", "2i", 0.2875, 0.4713, 0.7292], ["H", "2i", 0.2301, 0.6081, 0.4888], ["H", "2i", 0.2827, 0.9904, 0.7726], ["H", "2i", 0.3134, 0.6122, 0.2418], ["H", "2i", 0.3427, 0.912, 0.3073], ["H", "2i", 0.4086, 0.0498, 0.5732], ["H", "2i", 0.3945, 0.3129, 0.1818], ["H", "2i", 0.4659, 0.6472, 0.0155], ["H", "2i", 0.4715, 0.3332, 0.8172], ["H", "2i", 0.4845, 0.724, 0.3908], ["H", "2i", 0.5152, 0.9708, 0.8269]], "relaxed_in": "r²SCAN+rVV10", "starting_structure": "a measured one from the Crystallography Open Database", "slab": {"atoms": 228, "thickness_A": 22.9, "surface_cell": {"a": 6.96, "b": 13.99, "gamma": 85.8}}}, "values": {"surface_energy_J_per_m2": 0.29, "cleavage_energy_meV_per_A2": 36.6, "ionisation_energy_eV": 6.33, "electron_affinity_eV": 2.57, "ionisation_energy_hse06_eV": 6.82, "electron_affinity_hse06_eV": 2.21, "gap_at_face_eV": 3.32, "filled_surface_states_above_valence_top_eV": 0.44, "tensile_surface_stress_averaged_over_directions_N_per_m": 0.0, "outer_atoms_move_out_from_slab_middle_A": {"H": {"least": -0.73, "greatest": 0.27}}}, "ground_state": {"method": "r²SCAN+rVV10", "program": "dft", "energy_above_hull_meV_per_atom": 156, "magnetic_order": "none"}, "notes_on_the_results": {"notes": ["Relaxing forms new O–H bonds of 1.05 Å.", "Another cut of this face gives 0.29 J/m²."]}, "run_times": {"this_property": ["The learned potential PET-OMat, first guess at the structure, which DFT may not use (76 atoms): 30 s on 4 vCPUs (Intel Xeon).", "The learned potential PET-OMat, screening and relaxations of candidate slabs, 5 runs: from 9 s (at most 128 atoms) to 28 min (at most 200 atoms, 10 faces) on 16 vCPUs (AMD EPYC), summing to 46 min.", "r²SCAN+rVV10 relaxation in a fixed cell, 8 runs (cell with vacuum): from 54 s (76 atoms, 9 k-points, 8 steps) to 4.5 min (228 atoms, 6 k-points, 9 steps) on 16 vCPUs, summing to 18 min.", "r²SCAN+rVV10 single point, 14 runs: from 12 s (76 atoms, 18 k-points) to 78 s (228 atoms, 6 k-points, cell with vacuum) on 16 vCPUs, summing to 10 min.", "r²SCAN+rVV10 single point with band energies, 6 runs: from 10 s (76 atoms, 12 k-points, bands at 1 k-point) to 2.1 min (228 atoms, 6 k-points, bands at 17 k-points, cell with vacuum) on 16 vCPUs, summing to 7.7 min.", "HSE06 single point with band energies (76 atoms, 8 k-points, bands at 1 k-point): 61 s on 32 vCPUs (Intel Xeon).", "HSE06 single point, 3 runs (cell with vacuum): from 49 s (76 atoms, 4 k-points) to 70 s (152 atoms, 2 k-points) on 16 vCPUs, summing to 3.1 min.", "Together these used 23 vCPU-hours.", "These runs were for 4 cuts of its faces together."]}}